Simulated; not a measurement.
{"material": "amorphous La₄₁Hf₂₄Nb₁₈Ti₁₇ oxide", "family": "optical oxide films and glasses", "design": {"base": "La", "second": "Hf", "second_percent": 24, "third": "Ti", "third_percent": 17, "fourth": "Nb", "fourth_percent": 18}, "nominal_atomic_percent": {"Hf": 8.32, "La": 14.21, "Nb": 6.24, "O": 65.34, "Ti": 5.89}, "method": "One cell of this glass, which learned potentials quenched from the melt and DFT then relaxed. One cell's values scatter about the glass's. Springs kept the hot anions from pairing. So fast a quench leaves more disorder than a real glass has, and the composition may really crystallise or unmix. VASP then calculated the cells in r²SCAN+rVV10 at one k-point, without spin. A cell counts as relaxed if no force is over 0.15 eV/Å. A learned potential proposes how the ions follow a strain or a field, and directions in which it slides are pinned. That can leave one cell's modulus a fifth too high. The moduli are Voigt's averages, an upper bound. Neighbours are counted within 1.32 times the cation's usual distance to its three nearest anions, and their means are over the cations. The mean bond length averages each kind of bond's median. The formation energy is from the elements' crystals and molecules, whose runs had their own cutoff and k-meshes, with no correction. The electrons' responses are plain r²SCAN's. The spectrum is of independent electrons on a finer mesh, with the empty bands raised by HSE06's shift. Tauc's line is fitted where α is 30,000 to 200,000 per cm, and no gap is given where it ends well below the cells' lowest transitions. The index is at 633 nm, from ε∞ in a finite field, with that spectrum's dispersion.", "check_against_measurements": {"summary": "Against measurements on dense films and bulk glasses of oxides and oxynitrides, this method's mean error, and its root-mean-square error in a change, were: density 1% low and 5% (45 cases); Young's modulus 18% low and 21% (29 cases); index 1% high and 3% (34 cases); dielectric constant κ 3% low and 37% (76 cases); Tauc gap 13% low and 23% (31 cases, and 1 with no value). Over amorphous materials of all sorts, they were 1% high and 2% for 50 bond lengths, and 1% high and 13% for 53 coordination numbers. No formation energy or thermal conductivity was compared.", "properties": {"density": {"bar": "met", "least_change_taken_as_resolved": "12%"}, "Young's modulus": {"bar": "missed, with an error in a change of 21% (23% among films), against a bar of 11% and 64% for predicting no change", "least_change_taken_as_resolved": "26%"}, "refractive index": {"bar": "missed, with an error in a change of 4.1% among films, against a bar of 3.5% and 19% for predicting no change", "least_change_taken_as_resolved": "7%"}, "dielectric constant κ": {"bar": "missed, with an error in a change of 37% (45% among films), against a bar of 15% and 90% for predicting no change", "least_change_taken_as_resolved": "57%"}, "Tauc gap": {"bar": "missed, with an error in a change of 23%, against a bar of 9% and 39% for predicting no change", "least_change_taken_as_resolved": "26%"}, "mean bond length": {"bar": "missed, with an error in a change of 2.7% among films, against a bar of 2% and 22% for predicting no change", "least_change_taken_as_resolved": "4%"}, "mean coordination number": {"bar": "missed, with an error in a change of 13% (15% among films), against a bar of 10% and 69% for predicting no change", "least_change_taken_as_resolved": "17%"}}}, "known_limit": "In the comparison with measurements, five of nine films with much La or Zr had a calculated κ of 1.6 to 1.8 times the measured one, though two of LaLuO₃ had a third too little. So a rise in κ that comes from adding either may not be real.", "atoms_in_the_cell": {"Hf": 8, "La": 14, "Nb": 6, "O": 64, "Ti": 6}, "density_g_per_cm3": 6.27, "youngs_modulus_gpa": 66.546, "mean_coordination": 6.147, "mean_bond_length_angstrom": 2.253, "formation_energy_ev_per_atom": -3.544, "static_dielectric_constant": 23.794, "refractive_index": 2.108, "tauc_gap_ev": 4.628, "bulk_modulus_gpa": 87.682, "shear_modulus_gpa": 24.225, "electronic_dielectric_constant": 4.286, "hse06_gap_between_levels_at_gamma_ev": 4.594, "failures": [], "structure_from_the_learned_potential": {"cubic_cell_side_angstrom": 11.172, "positions_angstrom": {"Hf": [[4.928, 10.064, 5.36], [7.012, 9.64, 10.304], [9.638, 6.711, 6.082], [7.902, 4.437, 0.764], [1.707, 8.735, 5.894], [7.261, 1.041, 4.541], [1.757, 5.147, 11.106], [2.005, 9.183, 0.36]], "La": [[10.959, 3.604, 3.433], [4.081, 7.884, 8.743], [4.723, 6.649, 5.059], [8.28, 9.383, 2.866], [4.559, 4.085, 9.301], [7.392, 5.985, 8.754], [4.744, 10.304, 2.0], [3.915, 3.267, 1.994], [1.173, 0.235, 3.432], [10.992, 9.873, 8.888], [5.378, 6.879, 0.816], [8.503, 1.817, 8.59], [3.816, 2.108, 5.642], [1.619, 1.802, 9.701]], "Nb": [[1.983, 6.368, 2.858], [9.899, 7.458, 11.161], [9.824, 0.939, 0.731], [9.947, 11.083, 5.815], [7.556, 3.946, 5.384], [1.83, 5.471, 6.611]], "O": [[11.055, 6.022, 10.501], [1.947, 2.117, 7.134], [6.302, 2.134, 9.054], [9.835, 5.837, 7.992], [0.444, 7.023, 6.2], [0.539, 4.179, 5.823], [0.04, 1.678, 1.759], [7.935, 7.453, 6.943], [3.449, 6.061, 10.427], [4.979, 1.242, 0.98], [8.772, 4.013, 9.962], [6.192, 4.978, 10.805], [5.203, 10.452, 9.791], [4.986, 0.349, 6.892], [5.191, 0.516, 4.175], [7.707, 0.363, 11.004], [5.167, 5.893, 7.996], [8.412, 2.735, 4.131], [7.438, 10.341, 8.335], [7.118, 10.164, 5.275], [10.822, 0.652, 7.395], [9.199, 0.038, 4.065], [3.765, 1.79, 8.891], [8.428, 6.311, 10.976], [11.104, 1.62, 5.023], [1.726, 10.724, 10.327], [6.504, 5.324, 4.853], [10.371, 0.86, 10.133], [9.005, 7.649, 4.337], [6.63, 9.08, 1.09], [6.404, 3.311, 1.675], [8.418, 1.061, 6.32], [9.456, 9.495, 6.754], [8.967, 8.765, 10.112], [7.134, 0.457, 2.519], [6.154, 2.607, 5.381], [9.215, 5.161, 4.816], [2.455, 7.617, 4.183], [0.484, 3.693, 10.413], [7.4, 6.079, 2.258], [9.71, 7.617, 1.842], [2.961, 7.128, 6.677], [8.607, 2.436, 0.917], [5.534, 8.7, 6.79], [5.188, 8.762, 3.807], [1.704, 7.127, 1.191], [0.315, 8.504, 10.649], [7.86, 3.973, 7.191], [0.254, 9.932, 5.08], [6.194, 7.827, 9.819], [2.362, 10.124, 2.024], [3.019, 3.456, 11.005], [1.934, 4.939, 8.33], [3.238, 4.669, 5.663], [1.74, 4.53, 1.878], [9.887, 10.425, 1.441], [10.562, 3.111, 8.13], [2.683, 2.053, 3.6], [3.906, 5.763, 2.763], [1.731, 9.212, 7.791], [2.937, 10.235, 5.202], [3.874, 8.667, 0.191], [0.327, 5.921, 3.572], [9.569, 4.773, 1.984]], "Ti": [[0.322, 2.465, 6.647], [6.776, 1.532, 1.098], [7.42, 9.249, 6.893], [10.378, 4.566, 9.305], [5.178, 0.73, 8.683], [9.003, 6.207, 3.054]]}}, "structure_relaxed_by_dft": {"cubic_cell_side_angstrom": 11.155, "positions_angstrom": {"Hf": [[4.945, 10.063, 5.342], [7.02, 9.616, 10.271], [9.631, 6.729, 6.085], [7.897, 4.425, 0.755], [1.718, 8.733, 5.881], [7.254, 1.062, 4.496], [1.748, 5.155, 11.08], [2.0, 9.175, 0.361]], "La": [[10.939, 3.594, 3.434], [4.077, 7.886, 8.733], [4.739, 6.643, 5.111], [8.227, 9.342, 2.882], [4.549, 4.085, 9.28], [7.392, 5.964, 8.739], [4.748, 10.295, 1.979], [3.902, 3.262, 1.974], [1.185, 0.239, 3.436], [10.959, 9.846, 8.863], [5.379, 6.866, 0.816], [8.497, 1.799, 8.58], [3.807, 2.102, 5.644], [1.589, 1.808, 9.665]], "Nb": [[2.017, 6.351, 2.865], [9.883, 7.46, 0.012], [9.771, 0.9, 0.732], [9.914, 11.062, 5.786], [7.565, 3.947, 5.377], [1.808, 5.474, 6.622]], "O": [[11.033, 6.019, 10.492], [1.924, 2.074, 7.098], [6.288, 2.13, 9.089], [9.831, 5.827, 7.968], [0.45, 7.037, 6.196], [0.522, 4.166, 5.858], [11.144, 1.637, 1.789], [7.909, 7.431, 6.943], [3.454, 6.064, 10.42], [4.954, 1.242, 0.947], [8.758, 4.016, 9.937], [6.177, 4.962, 10.793], [5.215, 10.422, 9.733], [5.047, 0.38, 6.866], [5.191, 0.52, 4.146], [7.71, 0.358, 10.971], [5.161, 5.88, 7.946], [8.415, 2.742, 4.101], [7.491, 10.326, 8.32], [7.132, 10.163, 5.273], [10.766, 0.632, 7.393], [9.172, 0.037, 4.029], [3.748, 1.822, 8.806], [8.422, 6.298, 10.962], [11.056, 1.602, 5.016], [1.708, 10.726, 10.317], [6.569, 5.387, 4.885], [10.355, 0.842, 10.127], [8.957, 7.622, 4.347], [6.632, 9.06, 1.07], [6.386, 3.299, 1.68], [8.392, 1.075, 6.288], [9.458, 9.433, 6.711], [8.952, 8.735, 10.073], [7.118, 0.465, 2.476], [6.133, 2.643, 5.308], [9.228, 5.148, 4.835], [2.468, 7.622, 4.185], [0.46, 3.685, 10.438], [7.348, 6.055, 2.234], [9.67, 7.575, 1.872], [2.953, 7.125, 6.677], [8.581, 2.44, 0.883], [5.522, 8.692, 6.774], [5.224, 8.757, 3.796], [1.699, 7.136, 1.206], [0.312, 8.484, 10.639], [7.849, 3.925, 7.192], [0.258, 9.926, 5.065], [6.205, 7.812, 9.79], [2.372, 10.108, 2.03], [3.001, 3.453, 10.969], [1.881, 4.969, 8.363], [3.232, 4.652, 5.708], [1.746, 4.537, 1.867], [9.823, 10.348, 1.406], [10.566, 3.079, 8.155], [2.667, 2.077, 3.602], [3.929, 5.733, 2.789], [1.726, 9.194, 7.788], [2.953, 10.239, 5.22], [3.868, 8.67, 0.167], [0.406, 5.88, 3.64], [9.534, 4.77, 2.01]], "Ti": [[0.301, 2.451, 6.636], [6.751, 1.544, 1.06], [7.421, 9.226, 6.881], [10.37, 4.557, 9.297], [5.161, 0.75, 8.667], [8.927, 6.182, 3.073]]}}, "run_times": ["melt and quench on the learned potential PET-MAD-S 1.6 (with VASP's single points, to correct its pressure), 6 runs (98 to 101 atoms): 5,557 to 30,570 s each on 4 vCPUs (AMD EPYC, Intel Xeon).", "r²SCAN+rVV10 relaxation in VASP, 6 runs (98 to 101 atoms): 665 to 4,381 s each on 16 vCPUs (AMD EPYC, Intel Xeon).", "r²SCAN response to a field in VASP, 4 runs (98 to 101 atoms): 2,426 to 5,354 s each on 16 vCPUs (AMD EPYC, Intel Xeon).", "r²SCAN+rVV10 force constants in VASP, 4 runs (98 to 101 atoms): 908 to 4,085 s each on 16 vCPUs (AMD EPYC, Intel Xeon).", "r²SCAN+rVV10 elastic constants in VASP, 6 runs (98 to 101 atoms): 1,183 to 3,007 s each on 16 vCPUs (AMD EPYC, Intel Xeon).", "HSE06 levels in VASP, 4 runs (98 to 101 atoms): 522 to 757 s each on 16 vCPUs (AMD EPYC, Intel Xeon).", "r²SCAN optical spectrum in VASP, 4 runs (98 to 101 atoms): 1,148 to 2,100 s each on 16 vCPUs (AMD EPYC)."]}